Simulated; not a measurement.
{"formula": "Fe5Ni2", "space_group": "I4/mmm", "property": "plasma frequency and Fermi velocity", "method": {"name": "r²SCAN", "program": "The DFT code and BoltzTraP2 26.3.1", "known_error": "In our tests on 28 metals, its plasma frequencies missed the measured ones by 13% in the median and were mostly too high, most of all in the magnets Fe and FeSn, at 1.7 and 2.6 times the measured."}, "notes": ["BoltzTraP2 interpolated the bands from 11760 irreducible k-points. The sums over the Fermi surface are at 300 K, without spin–orbit coupling. The plasma frequency is Drude's, unscreened. All electrons are taken to have one mean free path λ, which isn't calculated. Correlations that make electrons heavier are left out.", "These are the figures of the magnetic order that is given, and can change much with that order.", "The remaining notes are on the crystal's structure and ground state.", "r²SCAN puts the magnetic metals Cr, Fe and Co too low in energy beside many of their compounds, so one that has been made can seem unstable, most of all where that element is among its competing phases.", "r²SCAN can give a metal moments that are too large, or that the real one lacks, and can choose the wrong order."], "caution": "The crystal's structure or ground state is in some doubt; see the notes after the results.", "structure": {"cell": {"a": 2.844, "c": 19.848}, "sites": [["Fe", "2a", 0, 0, 0], ["Fe", "4e", 0, 0, 0.146], ["Fe", "4e", 0, 0, 0.428], ["Ni", "4e", 0, 0, 0.2872]], "relaxed_in": "r²SCAN", "starting_structure": "a calculated one from the Alexandria database"}, "values": {"plasma_frequency_eV": 6.11, "rms_fermi_velocity_1e5_m_per_s": 4.42, "resistivity_times_mean_free_path_1e-16_ohm_m2": 8.55, "lowest_plasma_frequency_eV": 5.78, "highest_plasma_frequency_eV": 6.27, "resistivity_times_mean_free_path_along_best_axis_1e-16_ohm_m2": 7.1, "resistivity_times_mean_free_path_along_worst_axis_1e-16_ohm_m2": 14.5, "spin_polarisation_of_current_percent": 72}, "ground_state": {"method": "r²SCAN", "program": "dft", "energy_above_hull_meV_per_atom": 46, "magnetic_order": "ferromagnetic", "kind_of_order_is_decided_in_this_method": false}, "notes_on_the_results": {"notes": ["The plasma frequency is 6.27 eV in the ab plane and 5.78 along c, with a root mean square of 6.11.", "The resistivity times λ is 7.10 × 10⁻¹⁶ Ω m² in the ab plane and 14.5 along c, with a harmonic mean of 8.55.", "The mean plasma frequency is 5.67 eV for the majority spin and 2.27 eV for the minority spin, which add in squares. In these sums the two spins have 0.13 and 0.71 states per eV and atom, with root-mean-square velocities of 10.3 and 1.79 × 10⁵ m/s. With one relaxation time, the current's spin polarisation is 72%, in favour of the majority spin.", "The remaining notes are on the crystal's structure and ground state.", "The magnetic order is undecided, since the lowest states are too close to rank with confidence."]}, "run_times": {"this_property": ["r²SCAN single point with band energies, 45 runs (7 atoms, 1,152 k-points, spin-polarised): from 11 s (bands at 106 k-points) to 37 s (bands at 490 k-points) on 16 vCPUs, summing to 14 min.", "BoltzTraP2, band interpolation and Boltzmann transport, 4 runs (7 atoms, 16 bands): from 21 s (106 irreducible k-points) to 54 s (1,596 irreducible k-points) on 4 vCPUs (AMD EPYC), summing to 2.4 min.", "BoltzTraP2, band interpolation and Boltzmann transport, 2 runs (7 atoms, 16 bands): 2.1 min (3,927 irreducible k-points) and 13 min (11,760 irreducible k-points) on 32 vCPUs (AMD EPYC).", "Together these used 12 vCPU-hours."]}}